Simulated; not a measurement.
{"formula": "Ta3NbS6", "space_group": "P6_322", "property": "effective masses", "method": {"name": "r²SCAN without spin–orbit coupling or phonons, as the bare bands' conductivity masses, averaged over each edge's carriers at 300 K", "program": "The DFT code and BoltzTraP2 26.3.1", "known_error": "We have no test on magnets, whose masses depend strongly on the functional."}, "notes": ["A carrier's mass is the harmonic mean over directions.", "The distance to the next band is the least at one k-point, among the states within 0.1 eV of the edge.", "Spin–orbit coupling on its heavy atoms can change the masses markedly.", "The moments are held in their order, which a real crystal may have lost at 300 K. Another order, even of nearly the same energy, can halve or double a heavy mass.", "The remaining notes are on the crystal's structure and ground state.", "r²SCAN can choose the wrong magnetic order, or give one to a crystal that really has none."], "caution": "Some of these results are doubtful; see the notes after them.", "values": {"electron_mass_mₑ": 1.1, "electron_masses_by_direction_mₑ": {"in the ab plane": 1.5, "along c": 0.66}, "electron_density_of_states_mass_mₑ": 2.4, "effective_density_of_conduction_states_at_300_K_per_cm3": 9.4e+19, "conduction_bottom_at": "M", "distance_to_the_next_conduction_band_of_its_spin_eV": 0.33, "hole_mass_mₑ": 0.2, "hole_masses_by_direction_mₑ": {"in the ab plane": 0.29, "along c": 0.13}, "hole_density_of_states_mass_mₑ": 0.2, "effective_density_of_valence_states_at_300_K_per_cm3": 2.2e+18, "valence_top_at": "Γ", "distance_to_the_next_valence_band_of_its_spin_eV": 0.13}, "structure": {"cell": {"a": 5.774, "c": 12.749}, "sites": [["Ta", "2a", 0, 0, 0], ["Ta", "4f", "1/3", "2/3", 0.5015], ["Nb", "2c", "1/3", "2/3", 0.25], ["S", "12i", 0.0002, 0.3318, 0.8772]], "relaxed_in": "r²SCAN", "starting_structure": "a calculated one from the Open Quantum Materials Database"}, "ground_state": {"method": "r²SCAN", "program": "dft", "energy_above_hull_meV_per_atom": 0, "magnetic_order": "antiferromagnetic"}, "notes_on_the_results": {"notes": ["The gap of these bands, 0.19 eV, is well under HSE06's, 0.43, but HSE06 can overstate the gaps of such compounds, so either may be the nearer.", "The real crystal may be a metal, without these band edges.", "The remaining notes are on the crystal's structure and ground state.", "Calculated moments can open a gap as narrow as this crystal's in one that is really a metal, as r²SCAN's do in TaSe₂, though a real gap may also be wider."]}, "run_times": {"this_property": ["r²SCAN single point with band energies, 6 runs (20 atoms, 147 k-points, spin-polarised): from 22 s (bands at 28 k-points) to 2.0 min (bands at 320 k-points) on 16 vCPUs (AMD EPYC), summing to 6.0 min.", "BoltzTraP2, band interpolation and Boltzmann transport (20 atoms, 14 bands, 302 irreducible k-points): 32 s on 4 vCPUs (AMD EPYC).", "Together these used 99 vCPU-minutes."]}}